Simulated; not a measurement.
{"formula": "InI", "space_group": "Cmcm", "property": "large polarons", "method": {"name": "r²SCAN+rVV10, by Fröhlich's model and Feynman's solution of it, from the band masses, the Born charges and the vibrations at Γ, with the response to a field in r²SCAN", "program": "dft", "known_error": "In our tests on six simple semiconductors and halides, the electrons' coupling lay within 20% of the value that follows from measurements in five (listed by Devreese, arXiv:cond-mat/0004497) and was half of it in CuCl (whose measured phonon we took from memory), and holes, edges of d or f bands and compounds of Pb, Bi or Po weren't tested."}, "notes": ["Spin–orbit coupling is left out. Where an edge is made of the levels of In or I, other than s levels, it can change that carrier's mass severalfold, and the other values change with the mass.", "Masses are in electron masses, at the polar phonons' energy from each band edge, and α is the Fröhlich coupling. The model leaves out short-range forces, which can trap a carrier whatever its α.", "Here k is in the reciprocal vectors of the cell that is given.", "The remaining notes are on the crystal's structure and ground state.", "The gap of a halide in r²SCAN+rVV10 is typically 25 to 35% too narrow, by our tests."], "caution": "Some of these results are doubtful; see the notes after them.", "structure": {"cell": {"a": 4.83, "b": 12.651, "c": 4.713}, "sites": [["In", "4c", 0, 0.0995, 0.25], ["I", "4c", 0, 0.353, 0.25]], "relaxed_in": "r²SCAN+rVV10", "starting_structure": "a measured one from the Crystallography Open Database"}, "values": {"electron_frohlich_coupling": 1.42, "electron_polaron_binding_meV": 18, "electron_polaron_mass_m_e": 0.31, "hole_frohlich_coupling": 1.43, "hole_polaron_binding_meV": 19, "hole_polaron_mass_m_e": 0.3, "mean_longitudinal_polar_phonon_meV": 13}, "ground_state": {"method": "r²SCAN+rVV10", "program": "dft", "energy_above_hull_meV_per_atom": 0, "magnetic_order": "none"}, "notes_on_the_results": {"notes": ["ε∞ is 9.10 and ε₀ is 44.5, and 1/ε∞ − 1/ε₀, as a mean over directions, is 0.0870. The longitudinal polar modes that screen most lie at about 13 meV.", "Electrons, at a point near k = (0, 1, 0.32): the conductivity mass is 0.23, and α uses ⟨√m⟩² = 0.25. Summed over the polar modes, α is 1.42, and with a mean phonon of 13 meV the length √(ħ/2mω) is 34.5 Å. The polaron is bound by 18.5 meV, and its mass is 0.31. With the band's anisotropy, the coupling is taken to add to the polaron's mass as α = 1.57 would in a round band. By direction and band, the masses run from about 0.15 to 0.57 or more, so one mass stands for them only roughly.", "Holes, at a point near k = (0.42, 1, 0): the conductivity mass is 0.22, and α uses ⟨√m⟩² = 0.25. Summed over the polar modes, α is 1.43, and with a mean phonon of 13 meV the length √(ħ/2mω) is 34.2 Å. The polaron is bound by 18.7 meV, and its mass is 0.30. With the band's anisotropy, the coupling is taken to add to the polaron's mass as α = 1.69 would in a round band. By direction and band, the masses run from about 0.11 to 0.48 or more, so one mass stands for them only roughly.", "With so narrow a calculated gap, ε∞ and a light band's mass can be far off, and the polarons' values with them.", "The remaining notes are on the crystal's structure and ground state.", "Learned potentials relaxed some other structures of this formula and put them higher, and DFT didn't calculate them, so one may still be lower."]}, "run_times": {"this_property": ["r²SCAN+rVV10 finite-difference Γ-point phonons with their ground state (4 atoms, 160 k-points): 14 s on 16 vCPUs (AMD EPYC).", "r²SCAN DFPT permittivity and Born charges with their ground state (4 atoms, 160 k-points, 720-point k-mesh for the density and further k-points of its own for the field's response): 2.4 min on 4 vCPUs (AMD EPYC).", "r²SCAN+rVV10 single point with band energies, 4 runs (4 atoms, 75 k-points): from 5 s (bands at 1 k-point) to 9 s (bands at 99 k-points) on 4 vCPUs (AMD EPYC), summing to 27 s.", "Together these used 15 vCPU-minutes."]}}